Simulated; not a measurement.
{"formula": "Nb4FeSi", "space_group": "P4/mcc", "property": "plasma frequency and Fermi velocity", "method": {"name": "r²SCAN", "program": "The DFT code and BoltzTraP2 26.3.1", "known_error": "In our tests on 28 metals, its plasma frequencies missed the measured ones by 13% in the median and were mostly too high, most of all in the magnets Fe and FeSn, at 1.7 and 2.6 times the measured."}, "notes": ["BoltzTraP2 interpolated the bands from 2442 irreducible k-points. The sums over the Fermi surface are at 300 K, without spin–orbit coupling. The plasma frequency is Drude's, unscreened. All electrons are taken to have one mean free path λ, which isn't calculated. Correlations that make electrons heavier are left out.", "These are the figures of the magnetic order that is given, and can change much with that order.", "The remaining notes are on the crystal's structure and ground state.", "A real form can lie above another if it is made at high pressure or temperature. DFT can also misrank two forms, as r²SCAN puts rutile above anatase, and hcp Co above bcc.", "r²SCAN puts the magnetic metals Cr, Fe and Co too low in energy beside many of their compounds, so one that has been made can seem unstable, most of all where that element is among its competing phases.", "r²SCAN can give a metal moments that are too large, or that the real one lacks, and can choose the wrong order."], "structure": {"cell": {"a": 6.244, "c": 4.981}, "sites": [["Nb", "8m", 0.1557, 0.3354, 0], ["Fe", "2a", 0, 0, 0.25], ["Si", "2c", 0.5, 0.5, 0.25]], "relaxed_in": "r²SCAN", "starting_structure": "a calculated one from the Materials Project"}, "values": {"plasma_frequency_eV": 1.93, "rms_fermi_velocity_1e5_m_per_s": 1.61, "resistivity_times_mean_free_path_1e-16_ohm_m2": 24.2, "lowest_plasma_frequency_eV": 1.68, "highest_plasma_frequency_eV": 2.35, "resistivity_times_mean_free_path_along_best_axis_1e-16_ohm_m2": 17.6, "resistivity_times_mean_free_path_along_worst_axis_1e-16_ohm_m2": 29.7}, "ground_state": {"method": "r²SCAN", "program": "dft", "energy_above_hull_meV_per_atom": 79, "magnetic_order": "antiferromagnetic"}, "notes_on_the_results": {"notes": ["The plasma frequency is 1.68 eV in the ab plane and 2.35 along c, with a root mean square of 1.93.", "The resistivity times λ is 29.7 × 10⁻¹⁶ Ω m² in the ab plane and 17.6 along c, with a harmonic mean of 24.2.", "The remaining notes are on the crystal's structure and ground state.", "Another structure of this formula, one from Alexandria in space group I422, lies 61 meV per atom below the crystal."]}, "run_times": {"this_property": ["r²SCAN single point with band energies, 21 runs (24 atoms, 224 k-points, spin-polarised): from 31 s (bands at 33 k-points) to 2.1 min (bands at 320 k-points) on 16 vCPUs (AMD EPYC), summing to 29 min.", "BoltzTraP2, band interpolation and Boltzmann transport, 6 runs (24 atoms, 32 bands): from 4 s (33 irreducible k-points) to 57 s (2,442 irreducible k-points) on 4 vCPUs (Intel Xeon), summing to 94 s.", "Together these used 7.9 vCPU-hours."]}}